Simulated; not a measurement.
{"formula": "BaZrO3", "space_group": "Pm-3m", "property": "Seebeck coefficient against doping and temperature", "of": {"carriers": "electrons"}, "method": {"name": "Boltzmann equation at a constant relaxation time, on r²SCAN's bands with spin–orbit coupling", "program": "The DFT code and BoltzTraP2 26.3.1", "known_error": "In our only tests with gaps over 1 eV in r²SCAN, on three oxides and TiCoSb, whose gaps reach 2.2 eV, it fell short of all 14 measured coefficients, typically by a third."}, "notes": ["BoltzTraP2 interpolated the bands from 267 k-points that symmetry leaves distinct, and misses further points near the edges by about 1 meV.", "Each mass is that of one parabolic band with as many electrons and the same conductivity or Seebeck coefficient.", "While one sign of carrier conducts, the coefficient depends on how the relaxation time changes with energy, and not on its length. The second set of values has scattering in proportion to the density of states, which in doped crystals missed measurements by more, nearly always falling short, and sometimes had the wrong sign.", "Doping only moves the Fermi level in the static crystal's bands, which is crude at 10²¹ per cm³. Phonon drag and polarons are left out, and whether the crystal can be so doped or so heated isn't calculated.", "The remaining notes are on the crystal's structure and ground state.", "The gap in r²SCAN is typically 20 to 30% too narrow, by our tests."], "caution": "Some of these results are doubtful; see the notes after them.", "values": {"net_doping_per_cm3": [1e+18, 1e+19, 1e+20, 1e+21], "seebeck_coefficient_microvolt_per_K": {"300 K": [-522, -327, -156, -51], "600 K": [-634, -436, -247, -98], "900 K": [-697, -499, -305, -136]}, "seebeck_coefficient_with_scattering_by_density_of_states_microvolt_per_K": {"300 K": [-447, -255, -99, -26], "600 K": [-558, -362, -180, -55], "900 K": [-623, -425, -235, -86]}, "conductivity_over_relaxation_time_1e18_per_ohm_m_s": {"300 K": [0.046, 0.46, 4.5, 45], "600 K": [0.045, 0.45, 4.5, 44], "900 K": [0.045, 0.45, 4.4, 43]}, "fermi_level_above_the_conduction_band_bottom_eV": {"300 K": [-0.09, -0.02, 0.06, 0.25], "600 K": [-0.24, -0.12, 0.02, 0.23], "900 K": [-0.41, -0.23, -0.04, 0.21]}, "conductivity_mass_in_electron_masses": {"300 K": [0.61, 0.61, 0.62, 0.63], "600 K": [0.62, 0.62, 0.62, 0.64], "900 K": [0.63, 0.63, 0.64, 0.65]}, "seebeck_mass_in_electron_masses": {"300 K": [1.2, 1.3, 1.4, 1.7], "600 K": [1.5, 1.5, 1.5, 1.7], "900 K": [1.6, 1.6, 1.6, 1.8]}, "highest_power_factor_over_relaxation_time_1e10_W_per_m_K2_s": {"300 K": 13, "600 K": 42, "900 K": 79}, "doping_at_that_power_factor_per_cm3": {"300 K": 3e+20, "600 K": 9e+20, "900 K": 1e+21}, "seebeck_coefficient_at_that_power_factor_microvolt_per_K": {"300 K": -91, "600 K": -105, "900 K": -136}, "with_a_coefficient_of_at_least_100_microvolt_per_K": {"highest_power_factor_over_relaxation_time_1e10_W_per_m_K2_s": {"300 K": 13}, "doping_at_that_power_factor_per_cm3": {"300 K": 3e+20}, "seebeck_coefficient_at_that_power_factor_microvolt_per_K": {"300 K": -100}}, "gap_of_these_bands_eV": 3.7}, "structure": {"cell": {"a": 4.205}, "sites": [["Ba", "1a", 0, 0, 0], ["Zr", "1b", 0.5, 0.5, 0.5], ["O", "3c", 0, 0.5, 0.5]], "relaxed_in": "r²SCAN", "starting_structure": "a calculated one from the Open Quantum Materials Database"}, "ground_state": {"method": "r²SCAN", "program": "dft", "energy_above_hull_meV_per_atom": 0, "magnetic_order": "none"}, "notes_on_the_results": {"notes": ["The bands have a gap of 3.70 eV, against a gap of 3.73 eV without spin–orbit coupling.", "Within 0.3 eV of their bottom, the conduction bands have minima at Γ (one valley, shared by 2 bands) and at Γ (one valley, 0.08 eV higher).", "The highest power factor is sought among the dopings of 10¹⁷ to 10²¹ per cm³ that give the coefficient the carriers' own sign, and leave the Fermi level within 0.5 eV of the gap. At 900 K it is still rising at one of those limits. At 300 K its coefficient is under 100 μV/K in size, so the carriers' own conduction of heat would leave a poor thermoelectric.", "The remaining notes are on the crystal's structure and ground state.", "The crystal's relaxation began in space group P4mm with 5 atoms in the primitive cell, and ended within 0.03 Å of the higher symmetry of space group Pm-3m."]}, "run_times": {"this_property": ["r²SCAN+SOC single point with band energies, 2 runs (5 atoms, 128 k-points): 18 s (bands at 60 k-points) and 19 s (bands at 58 k-points) on 4 vCPUs (AMD EPYC).", "r²SCAN+SOC single point with band energies (5 atoms, 128 k-points, bands at 189 k-points): 15 s on 16 vCPUs (AMD EPYC).", "BoltzTraP2, band interpolation and Boltzmann transport (5 atoms, 9 bands, 267 irreducible k-points): 9 s on 4 vCPUs (AMD EPYC).", "BoltzTraP2, band interpolation and search for valleys (5 atoms, 9 bands, 267 irreducible k-points): 4 s on 4 vCPUs (AMD EPYC).", "Together these used 7.3 vCPU-minutes."]}}